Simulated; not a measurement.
{"formula": "ScTi2", "space_group": "P-62m", "property": "relaxed structure and formation energy", "method": {"name": "r²SCAN", "program": "dft", "known_error": "On alloys and other crystals with few anions or none in our tests, it missed measured formation enthalpies by 0.05 eV per atom and volumes by 1.5% on average. Its competing phases and elements may have used any of our builds. Put on one zero, their energies agreed within 0.13 meV per atom in nine of ten, but about one magnetic run in fifty ended in another state."}, "notes": ["A learned potential took the relaxation's first steps, and DFT finished it. No distortion of lower symmetry was looked for, except any that an order of spins or orbitals brings, so the crystal may be unstable against one.", "The hull is built from a list of measured and predicted phases of these elements, in the same method. Most of those were relaxed by a learned potential and then loosely by DFT, which in a few left the potential's cell as it was.", "In our tests the cohesive energies of 22 transition metals missed by 0.4 eV per atom on average, and a compound carries its elements' errors in proportion.", "The states at the Fermi level are averaged over about 0.1 eV.", "A label such as Ti1 counts that element's sites, in the structure's order.", "The formation energy is relative to hcp Sc (ferromagnetic in r²SCAN, unlike the real metal; the moments lower that metal by about 40 meV per Sc atom) and ω-Ti (lower in r²SCAN than its usual form).", "r²SCAN can give a metal moments that are too large, or that the real one lacks, and can choose the wrong order."], "values": {"formation_energy_eV_per_atom": 0.081, "energy_above_hull_meV_per_atom": 81, "cohesive_energy_eV_per_atom": 4.38, "band_gap_eV": 0.0, "states_at_fermi_level_per_eV_per_atom": 0.69, "unenhanced_sommerfeld_coefficient_mJ_per_K2_per_mol_of_atoms": 1.63, "density_g_per_cm3": 3.96, "volume_Å3_per_atom": 19.64, "magnetic_order": "ferrimagnetic", "kind_of_order_is_decided_in_this_method": true, "net_moment_μB_per_formula_unit": 0.01, "dimensions_of_bonding": 3, "is_polar": false, "nearest_neighbours_Å": {"Ti–Ti": 2.88, "Sc–Ti": 3.02}, "neighbours": {"Sc": "9 Ti (6 at 3.02 and 3 at 3.07 Å) and 3 Sc at 3.07 Å [anticuboctahedron]", "Ti1": "6 Ti at 2.93 Å and 6 Sc at 3.07 Å [anticuboctahedron]", "Ti2": "8 Ti (2 at 2.88, 2 at 2.93 and 4 at 3.16 Å) and 4 Sc at 3.02 Å [anticuboctahedron]"}, "lowest_mixture_of_other_formulas": [{"formula": "Ti", "share_of_atoms": 0.667}, {"formula": "Sc", "share_of_atoms": 0.333}], "energy_above_that_mixture_meV_per_atom": 81}, "structure": {"cell": {"a": 5.312, "c": 4.822}, "sites": [["Sc", "2c", "1/3", "2/3", 0], ["Ti", "1a", 0, 0, 0], ["Ti", "3g", 0.3133, 0, 0.5]], "relaxed_in": "r²SCAN", "before_relaxation": {"source": "a calculated one from the Open Quantum Materials Database", "space_group": "P-62m", "cell": {"a": 5.281, "c": 4.705}, "sites": [["Sc", "2c", "1/3", "2/3", 0], ["Ti", "1a", 0, 0, 0], ["Ti", "3g", 0.3087, 0, 0.5]]}}, "notes_on_the_results": {"notes": ["Another structure of this formula, one from OQMD in space group Cmcm, lies 23 meV per atom below the crystal. That structure has a formation energy of 0.058 eV per atom and 19.7 Å³ per atom, and is listed with 6 atoms in its primitive cell. On its own mesh of k-points, that structure's gap is zero in r²SCAN."]}, "run_times": {"relaxation_and_ground_state": ["The learned potential PET-MAD, first guess at the structure, which DFT may not use (6 atoms): 13 s on 4 vCPUs (AMD EPYC).", "r²SCAN single point, 5 runs (6 atoms): from 16 s (8×8×8 k-mesh, light settings) to 96 s (768 k-points, spin-polarised) on 4 vCPUs (Intel Xeon), summing to 4.2 min.", "r²SCAN single point, 4 runs (12 atoms, spin-polarised): from 24 s to 85 s (both of those: 256 k-points, light settings) on 16 vCPUs (Intel Xeon), summing to 3.9 min.", "r²SCAN relaxation, 2 runs (spin-polarised, 6 steps): 26 s (6 atoms, 392 k-points) and 80 s (12 atoms, 160 k-points) on 16 vCPUs (Intel Xeon).", "r²SCAN relaxation (6 atoms, 392 k-points, 5 steps): 22 s on 4 vCPUs (Intel Xeon).", "r²SCAN single point, 2 runs (spin-polarised): 89 s (6 atoms, 5×5×5 k-mesh) and 2.4 min (12 atoms, 256 k-points, light settings) on 4 vCPUs (Intel Xeon).", "r²SCAN single point with band energies (6 atoms, 768 k-points, bands at 304 k-points, spin-polarised): 56 s on 16 vCPUs (Intel Xeon).", "Together these used 2.3 vCPU-hours."]}}